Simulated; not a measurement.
{"formula": "Y3Ru3Ga", "space_group": "Cmcm", "property": "Mössbauer parameters", "of": {"nucleus": "99Ru"}, "method": {"name": "r²SCAN", "program": "dft", "known_error": "In our tests its isomer shifts missed 11 measured ones by 0.06 mm/s on average, of a range of 1.9."}, "notes": ["The parameters are for atoms at rest. Velocities are for the γ ray of 89.4 keV. The coupling is eQVzz, for the excited level's tabulated quadrupole moment Q of +231 mb (Stone, IAEA, INDC(NDS)-0833, 2021). A site's number counts its element's sites in the structure's order.", "The isomer shift is against Ru metal, from the density at the nucleus by a straight line that is fitted to the measured shifts of 11 sites. Four of those are complex ions, which we calculated in salts of our own choice. We haven't compared this nucleus's calculated couplings with measured ones.", "Where the asymmetry is near 1, the signs and Vzz's axis say little."], "values": {"sites": {"Ru1": {"isomer_shift_mm_per_s": 0.36, "quadrupole_coupling_mm_per_s": -0.55, "Vzz_1e21_V_per_m2": -7.12, "asymmetry": 0.76, "Vzz_axis": "along b"}, "Ru2": {"isomer_shift_mm_per_s": 0.03, "quadrupole_coupling_mm_per_s": -0.53, "Vzz_1e21_V_per_m2": -6.83, "asymmetry": 0.89, "Vzz_axis": "towards a neighbouring Ru"}}, "mean_isomer_shift_mm_per_s": 0.14}, "structure": {"cell": {"a": 4.216, "b": 10.301, "c": 13.307}, "sites": [["Y", "4c", 0, 0.0077, 0.25], ["Y", "8f", 0, 0.2973, 0.1046], ["Ru", "4c", 0, 0.7102, 0.25], ["Ru", "8f", 0, 0.4152, 0.594], ["Ga", "4a", 0, 0, 0]], "relaxed_in": "r²SCAN", "starting_structure": "a calculated one from the Alexandria database"}, "ground_state": {"method": "r²SCAN", "program": "dft", "energy_above_hull_meV_per_atom": 15, "magnetic_order": "none"}, "notes_on_the_results": {"notes": ["By Löwdin's projections, Ru1's d orbitals hold 7.46 electrons, and dxy + dx²−y² − (dxz + dyz)/2 − dz² is −0.17, with z along the axis of Vzz; Ru2's d orbitals hold 7.52 electrons, and dxy + dx²−y² − (dxz + dyz)/2 − dz² is +0.25, with z along the axis of Vzz. These counts move charge from anions to cations, so they compare only between sites with like neighbours, and to about 0.03 electron. A positive imbalance makes Vzz more positive, but uneven p orbitals, which aren't counted, often outweigh it."]}, "run_times": {"this_property": ["r²SCAN single point with electric field gradients, 2 runs (14 atoms): 14 s (324 k-points) and 28 s (768 k-points) on 16 vCPUs (AMD EPYC).", "r²SCAN single point (14 atoms, 324 k-points): 18 s on 16 vCPUs (AMD EPYC).", "Together these used 16 vCPU-minutes."]}}